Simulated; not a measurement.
{"material": "amorphous Nd₀.₆Hf₀.₄O₁.₇ on GaN", "family": "amorphous insulators on GaN and silicon carbide", "design": {"channel": "GaN", "host": "Nd", "guest": "Hf", "share": 0.4, "nitrogen": 0}, "what": "one periodic stack of amorphous Nd₀.₆Hf₀.₄O₁.₇ and GaN(0001), with two interfaces", "formula": "Ga120Hf15Nd22H18N120O72", "method": "Quenched from the melt with the learned potential PET-MAD, and partly relaxed in r²SCAN (our DFT code) with the channel's inner planes held. The barriers use this stack's line-up, HSE06 edges for the channel, and dielectric-dependent PBE0 edges for the vibrating glass. The channel is two mirrored halves, whose backs are capped with hydrogen and face each other across a gap.", "check_against_measurements": {"summary": "Barriers for holes were compared with 18 photoemission values from three groups, mostly of simple oxides on GaN. A change of insulator within one group's values was 0.63 eV off, against 1.03 eV for predicting no change, but among the metal oxides alone it was hardly better than predicting no change. Barriers for electrons failed the same check (1.6 eV off, no better than no change), and oxynitrides, the interface's own dipole and the other properties are unchecked.", "properties": {"barrier for holes": {"bar": "missed, with an error in a change of 0.63 eV, where 0.5 was allowed and predicting no change gives 1.03", "least_change_taken_as_resolved": "0.65 eV"}}, "failed": {"barrier for electrons": "an error in a change of 1.63 eV, against a bar of 0.50 and 1.60 for predicting no change"}}, "known_limit": "Against 12 measured cases on GaN and SiC, ten of this method's conduction edges were within about 0.8 eV, as often high as low. MgO's was about 3 eV too low, and that of an oxide of Al and Ti 1.5 eV too high. So a change in the barrier for electrons between insulators was no better than predicting none. Where our DFT code holds a lanthanide's 4f shell in the core, it uses pslibrary's PAW files with an added f projector. That projector was set by agreement with VASP, so a repeat in VASP isn't wholly independent.", "caveats": ["The learned potential treated Nd as La. DFT has Nd with its 4f shell in the core, so the edges leave out any 4f levels.", "By our own rule, a cell is partly crystallised if its cations' strongest Bragg peak is over half a perfect crystal's. Glassy ones have 0.15 to 0.4 of it, and some lie between.", "The hybrid's gaps of these glasses can miss those of real films by about 2 eV either way. Silica's is 9.9 eV against a measured 8.9 (Afanas'ev and Stesmans, 2000), and MgO's barriers on GaN are 2.3 eV for holes and 0.1 for electrons, against a measured 1.2 and 2.8 (Supardan and colleagues, 2019)."], "quench_ps": 13.8, "partly_crystallised": false, "strongest_bragg_peak_of_the_cations": 0.298, "barriers_ev": {"electrons": 1.828, "holes": 0.733}, "r2scan_gap_at_one_k_point_ev": 2.244, "largest_force_left_ev_angstrom": 0.336, "structure_from_learned_potential": {"lattice_angstrom": [[9.567, 5.524, 0.0], [-9.567, 5.524, 0.0], [0.0, 0.0, 46.182]], "sites_fractional": [["Ga", 0.9988, 0.5011, 0.608], ["Ga", 0.1633, 0.8301, 0.5964], ["Ga", 0.0021, 0.0026, 0.6086], ["Ga", 0.1659, 0.3329, 0.6091], ["Ga", 0.3315, 0.668, 0.6082], ["Ga", 0.3337, 0.1699, 0.6085], ["Ga", 0.4963, 0.5021, 0.6099], ["Ga", 0.6744, 0.8337, 0.6076], ["Ga", 0.5023, 0.9974, 0.6085], ["Ga", 0.6663, 0.3339, 0.6075], ["Ga", 0.8317, 0.6628, 0.6044], ["Ga", 0.8291, 0.165, 0.6087], ["N", 0.1663, 0.6648, 0.592], ["N", 0.3332, 0.0005, 0.5947], ["N", 0.1675, 0.1671, 0.5942], ["N", 0.3302, 0.5011, 0.5943], ["N", 0.5034, 0.8317, 0.5946], ["N", 0.4983, 0.3353, 0.5947], ["N", 0.6633, 0.6628, 0.5935], ["N", 0.8366, 0.0013, 0.5937], ["N", 0.6627, 0.1649, 0.5936], ["N", 0.8333, 0.4973, 0.5924], ["N", 0.9985, 0.8355, 0.5921], ["N", 0.9987, 0.3329, 0.5949], ["Ga", 0.1667, 0.663, 0.5497], ["Ga", 0.3368, 0.0036, 0.5505], ["Ga", 0.1666, 0.1671, 0.5518], ["Ga", 0.333, 0.4996, 0.552], ["Ga", 0.5007, 0.833, 0.5519], ["Ga", 0.5004, 0.3346, 0.552], ["Ga", 0.6646, 0.6656, 0.5513], ["Ga", 0.8336, 0.0005, 0.5516], ["Ga", 0.667, 0.1669, 0.5516], ["Ga", 0.8334, 0.4988, 0.5508], ["Ga", 0.9972, 0.8342, 0.5496], ["Ga", 0.9998, 0.3326, 0.5522], ["N", 0.0, 0.5, 0.5374], ["N", 0.1667, 0.8333, 0.5374], ["N", 0.0, 0.0, 0.5374], ["N", 0.1667, 0.3333, 0.5374], ["N", 0.3333, 0.6667, 0.5374], ["N", 0.3333, 0.1667, 0.5374], ["N", 0.5, 0.5, 0.5374], ["N", 0.6667, 0.8333, 0.5374], ["N", 0.5, 0.0, 0.5374], ["N", 0.6667, 0.3333, 0.5374], ["N", 0.8333, 0.6667, 0.5374], ["N", 0.8333, 0.1667, 0.5374], ["Ga", 0.0, 0.5, 0.4951], ["Ga", 0.1667, 0.8333, 0.4951], ["Ga", 0.0, 0.0, 0.4951], ["Ga", 0.1667, 0.3333, 0.4951], ["Ga", 0.3333, 0.6667, 0.4951], ["Ga", 0.3333, 0.1667, 0.4951], ["Ga", 0.5, 0.5, 0.4951], ["Ga", 0.6667, 0.8333, 0.4951], ["Ga", 0.5, 0.0, 0.4951], ["Ga", 0.6667, 0.3333, 0.4951], ["Ga", 0.8333, 0.6667, 0.4951], ["Ga", 0.8333, 0.1667, 0.4951], ["N", 0.1667, 0.6667, 0.4812], ["N", 0.3333, 1.0, 0.4812], ["N", 0.1667, 0.1667, 0.4812], ["N", 0.3333, 0.5, 0.4812], ["N", 0.5, 0.8333, 0.4812], ["N", 0.5, 0.3333, 0.4812], ["N", 0.6667, 0.6667, 0.4812], ["N", 0.8333, 1.0, 0.4812], ["N", 0.6667, 0.1667, 0.4812], ["N", 0.8333, 0.5, 0.4812], ["N", 0.0, 0.8333, 0.4812], ["N", 1.0, 0.3333, 0.4812], ["Ga", 0.1667, 0.6667, 0.4388], ["Ga", 0.3333, 1.0, 0.4388], ["Ga", 0.1667, 0.1667, 0.4388], ["Ga", 0.3333, 0.5, 0.4388], ["Ga", 0.5, 0.8333, 0.4388], ["Ga", 0.5, 0.3333, 0.4388], ["Ga", 0.6667, 0.6667, 0.4388], ["Ga", 0.8333, 1.0, 0.4388], ["Ga", 0.6667, 0.1667, 0.4388], ["Ga", 0.8333, 0.5, 0.4388], ["Ga", 0.0, 0.8333, 0.4388], ["Ga", 1.0, 0.3333, 0.4388], ["N", 0.0, 0.5, 0.425], ["N", 0.1667, 0.8333, 0.425], ["N", 0.0, 0.0, 0.425], ["N", 0.1667, 0.3333, 0.425], ["N", 0.3333, 0.6667, 0.425], ["N", 0.3333, 0.1667, 0.425], ["N", 0.5, 0.5, 0.425], ["N", 0.6667, 0.8333, 0.425], ["N", 0.5, 0.0, 0.425], ["N", 0.6667, 0.3333, 0.425], ["N", 0.8333, 0.6667, 0.425], ["N", 0.8333, 0.1667, 0.425], ["Ga", 0.0, 0.5, 0.3826], ["Ga", 0.1667, 0.8333, 0.3826], ["Ga", 0.0, 0.0, 0.3826], ["Ga", 0.1667, 0.3333, 0.3826], ["Ga", 0.3333, 0.6667, 0.3826], ["Ga", 0.3333, 0.1667, 0.3826], ["Ga", 0.5, 0.5, 0.3826], ["Ga", 0.6667, 0.8333, 0.3826], ["Ga", 0.5, 0.0, 0.3826], ["Ga", 0.6667, 0.3333, 0.3826], ["Ga", 0.8333, 0.6667, 0.3826], ["Ga", 0.8333, 0.1667, 0.3826], ["N", 0.1667, 0.6667, 0.3687], ["N", 0.3333, 1.0, 0.3687], ["N", 0.1667, 0.1667, 0.3687], ["N", 0.3333, 0.5, 0.3687], ["N", 0.5, 0.8333, 0.3687], ["N", 0.5, 0.3333, 0.3687], ["N", 0.6667, 0.6667, 0.3687], ["N", 0.8333, 1.0, 0.3687], ["N", 0.6667, 0.1667, 0.3687], ["N", 0.8333, 0.5, 0.3687], ["N", 0.0, 0.8333, 0.3687], ["N", 1.0, 0.3333, 0.3687], ["H", 0.3333, 1.0, 0.3466], ["H", 0.1667, 0.1667, 0.3466], ["H", 0.3333, 0.5, 0.3466], ["H", 0.5, 0.8333, 0.3466], ["H", 0.6667, 0.6667, 0.3466], ["H", 0.6667, 0.1667, 0.3466], ["H", 0.8333, 0.5, 0.3466], ["H", 0.0, 0.8333, 0.3466], ["H", 1.0, 0.3333, 0.3466], ["Ga", 0.0049, 0.4963, 0.0025], ["Ga", 0.1678, 0.8318, 0.9981], ["Ga", 0.9975, 0.9975, 0.9975], ["Ga", 0.1696, 0.3283, 0.0034], ["Ga", 0.3314, 0.6616, 0.0097], ["Ga", 0.3313, 0.1644, 0.9975], ["Ga", 0.4977, 0.5097, 0.0004], ["Ga", 0.6544, 0.8164, 0.0024], ["Ga", 0.5031, 0.003, 0.9998], ["Ga", 0.6749, 0.3408, 0.9978], ["Ga", 0.8315, 0.6691, 0.9986], ["Ga", 0.8386, 0.1699, 0.998], ["N", 0.1677, 0.6682, 0.0153], ["N", 0.3342, 0.9987, 0.0133], ["N", 0.1644, 0.158, 0.0142], ["N", 0.3325, 0.4973, 0.0173], ["N", 0.4983, 0.8327, 0.0146], ["N", 0.5007, 0.3384, 0.0107], ["N", 0.6705, 0.6637, 0.0161], ["N", 0.8244, 0.9925, 0.0113], ["N", 0.6714, 0.1707, 0.0127], ["N", 0.8394, 0.506, 0.0131], ["N", 0.0001, 0.8319, 0.0123], ["N", 0.0015, 0.3288, 0.0157], ["Ga", 0.1648, 0.6676, 0.0576], ["Ga", 0.333, 0.9998, 0.0555], ["Ga", 0.1666, 0.164, 0.0561], ["Ga", 0.3335, 0.4978, 0.0588], ["Ga", 0.5019, 0.8359, 0.0577], ["Ga", 0.4999, 0.3332, 0.0548], ["Ga", 0.668, 0.6661, 0.0575], ["Ga", 0.8335, 0.0002, 0.0552], ["Ga", 0.6683, 0.1681, 0.0554], ["Ga", 0.8332, 0.501, 0.0558], ["Ga", 0.9999, 0.8333, 0.0551], ["Ga", 0.9996, 0.3322, 0.0571], ["N", 0.0, 0.5, 0.0701], ["N", 0.1667, 0.8333, 0.0701], ["N", 0.0, 0.0, 0.0701], ["N", 0.1667, 0.3333, 0.0701], ["N", 0.3333, 0.6667, 0.0701], ["N", 0.3333, 0.1667, 0.0701], ["N", 0.5, 0.5, 0.0701], ["N", 0.6667, 0.8333, 0.0701], ["N", 0.5, 0.0, 0.0701], ["N", 0.6667, 0.3333, 0.0701], ["N", 0.8333, 0.6667, 0.0701], ["N", 0.8333, 0.1667, 0.0701], ["Ga", 0.0, 0.5, 0.1125], ["Ga", 0.1667, 0.8333, 0.1125], ["Ga", 0.0, 0.0, 0.1125], ["Ga", 0.1667, 0.3333, 0.1125], ["Ga", 0.3333, 0.6667, 0.1125], ["Ga", 0.3333, 0.1667, 0.1125], ["Ga", 0.5, 0.5, 0.1125], ["Ga", 0.6667, 0.8333, 0.1125], ["Ga", 0.5, 0.0, 0.1125], ["Ga", 0.6667, 0.3333, 0.1125], ["Ga", 0.8333, 0.6667, 0.1125], ["Ga", 0.8333, 0.1667, 0.1125], ["N", 0.1667, 0.6667, 0.1263], ["N", 0.3333, 1.0, 0.1263], ["N", 0.1667, 0.1667, 0.1263], ["N", 0.3333, 0.5, 0.1263], ["N", 0.5, 0.8333, 0.1263], ["N", 0.5, 0.3333, 0.1263], ["N", 0.6667, 0.6667, 0.1263], ["N", 0.8333, 1.0, 0.1263], ["N", 0.6667, 0.1667, 0.1263], ["N", 0.8333, 0.5, 0.1263], ["N", 0.0, 0.8333, 0.1263], ["N", 1.0, 0.3333, 0.1263], ["Ga", 0.1667, 0.6667, 0.1687], ["Ga", 0.3333, 1.0, 0.1687], ["Ga", 0.1667, 0.1667, 0.1687], ["Ga", 0.3333, 0.5, 0.1687], ["Ga", 0.5, 0.8333, 0.1687], ["Ga", 0.5, 0.3333, 0.1687], ["Ga", 0.6667, 0.6667, 0.1687], ["Ga", 0.8333, 1.0, 0.1687], ["Ga", 0.6667, 0.1667, 0.1687], ["Ga", 0.8333, 0.5, 0.1687], ["Ga", 0.0, 0.8333, 0.1687], ["Ga", 1.0, 0.3333, 0.1687], ["N", 0.0, 0.5, 0.1826], ["N", 0.1667, 0.8333, 0.1826], ["N", 0.0, 0.0, 0.1826], ["N", 0.1667, 0.3333, 0.1826], ["N", 0.3333, 0.6667, 0.1826], ["N", 0.3333, 0.1667, 0.1826], ["N", 0.5, 0.5, 0.1826], ["N", 0.6667, 0.8333, 0.1826], ["N", 0.5, 0.0, 0.1826], ["N", 0.6667, 0.3333, 0.1826], ["N", 0.8333, 0.6667, 0.1826], ["N", 0.8333, 0.1667, 0.1826], ["Ga", 0.0, 0.5, 0.2249], ["Ga", 0.1667, 0.8333, 0.2249], ["Ga", 0.0, 0.0, 0.2249], ["Ga", 0.1667, 0.3333, 0.2249], ["Ga", 0.3333, 0.6667, 0.2249], ["Ga", 0.3333, 0.1667, 0.2249], ["Ga", 0.5, 0.5, 0.2249], ["Ga", 0.6667, 0.8333, 0.2249], ["Ga", 0.5, 0.0, 0.2249], ["Ga", 0.6667, 0.3333, 0.2249], ["Ga", 0.8333, 0.6667, 0.2249], ["Ga", 0.8333, 0.1667, 0.2249], ["N", 0.1667, 0.6667, 0.2388], ["N", 0.3333, 1.0, 0.2388], ["N", 0.1667, 0.1667, 0.2388], ["N", 0.3333, 0.5, 0.2388], ["N", 0.5, 0.8333, 0.2388], ["N", 0.5, 0.3333, 0.2388], ["N", 0.6667, 0.6667, 0.2388], ["N", 0.8333, 1.0, 0.2388], ["N", 0.6667, 0.1667, 0.2388], ["N", 0.8333, 0.5, 0.2388], ["N", 0.0, 0.8333, 0.2388], ["N", 1.0, 0.3333, 0.2388], ["H", 0.3333, 1.0, 0.2609], ["H", 0.1667, 0.1667, 0.2609], ["H", 0.3333, 0.5, 0.2609], ["H", 0.5, 0.8333, 0.2609], ["H", 0.6667, 0.6667, 0.2609], ["H", 0.6667, 0.1667, 0.2609], ["H", 0.8333, 0.5, 0.2609], ["H", 0.0, 0.8333, 0.2609], ["H", 1.0, 0.3333, 0.2609], ["O", 0.4525, 0.0339, 0.7909], ["Nd", 0.8952, 0.7478, 0.8678], ["O", 0.7003, 0.8236, 0.6476], ["Nd", 0.1603, 0.5032, 0.6786], ["O", 0.3691, 0.1738, 0.7501], ["Hf", 0.3583, 0.3285, 0.6732], ["O", 0.7935, 0.4964, 0.8863], ["O", 0.2074, 0.2969, 0.8043], ["O", 0.7902, 0.6673, 0.9574], ["O", 0.6173, 0.8192, 0.9243], ["O", 0.2124, 0.2933, 0.7037], ["O", 0.0091, 0.9902, 0.6487], ["Nd", 0.6019, 0.8509, 0.8696], ["O", 0.5533, 0.4232, 0.7816], ["O", 0.8544, 0.6742, 0.6432], ["O", 0.5259, 0.4415, 0.9202], ["Nd", 0.1476, 0.9707, 0.9277], ["Nd", 0.9591, 0.1515, 0.6814], ["O", 0.0352, 0.6236, 0.7921], ["O", 0.6206, 0.0188, 0.8343], ["O", 0.0445, 0.4972, 0.9641], ["Nd", 0.1611, 0.2176, 0.7563], ["O", 0.7801, 0.4932, 0.748], ["O", 0.5246, 0.8979, 0.7525], ["O", 0.0846, 0.5906, 0.7202], ["Nd", 0.3735, 0.7831, 0.9348], ["O", 0.6713, 0.6661, 0.8891], ["O", 0.0973, 0.2701, 0.9023], ["Hf", 0.2421, 0.8123, 0.8702], ["O", 0.1096, 0.6071, 0.8578], ["O", 0.0279, 0.972, 0.7773], ["O", 0.7242, 0.2898, 0.8352], ["O", 0.3303, 0.1617, 0.6498], ["O", 0.3513, 0.8491, 0.8317], ["Hf", 0.2603, 0.6592, 0.7451], ["O", 0.9885, 0.9895, 0.9581], ["O", 0.2198, 0.3481, 0.9656], ["O", 0.894, 0.3283, 0.6935], ["Nd", 0.9181, 0.7546, 0.7355], ["O", 0.2433, 0.8376, 0.7536], ["Hf", 0.8553, 0.8154, 0.6707], ["Nd", 0.7888, 0.4962, 0.8031], ["O", 0.677, 0.9993, 0.7017], ["O", 0.7108, 0.3584, 0.9589], ["O", 0.0666, 0.7558, 0.899], ["O", 0.0181, 0.5358, 0.6468], ["Nd", 0.6296, 0.1624, 0.679], ["O", 0.6181, 0.7788, 0.8189], ["Nd", 0.4687, 0.1231, 0.8389], ["Nd", 0.1523, 0.8582, 0.7992], ["Nd", 0.1338, 0.4909, 0.8096], ["O", 0.7533, 0.8077, 0.7596], ["O", 0.3562, 0.6749, 0.7878], ["Nd", 0.4544, 0.5006, 0.8147], ["O", 0.1582, 0.801, 0.9588], ["O", 0.9094, 0.046, 0.8301], ["O", 0.9503, 0.3971, 0.9075], ["Hf", 0.624, 0.6395, 0.9337], ["O", 0.1695, 0.3218, 0.6492], ["O", 0.8994, 0.2002, 0.9596], ["O", 0.7263, 0.1066, 0.892], ["O", 0.466, 0.4985, 0.6497], ["Hf", 0.5845, 0.4376, 0.8784], ["O", 0.6247, 0.2064, 0.7367], ["O", 0.2224, 0.5449, 0.92], ["O", 0.5146, 0.3553, 0.7005], ["O", 0.3462, 0.9549, 0.9046], ["Nd", 0.145, 0.1922, 0.8522], ["O", 0.7441, 0.019, 0.7855], ["Hf", 0.1391, 0.4686, 0.8811], ["O", 0.4079, 0.3038, 0.8529], ["O", 0.5182, 0.989, 0.9607], ["Hf", 0.5656, 0.3491, 0.7415], ["Hf", 0.7939, 0.303, 0.8777], ["O", 0.0335, 0.8117, 0.6906], ["Nd", 0.9162, 0.3719, 0.7426], ["O", 0.1946, 0.9561, 0.8493], ["Hf", 0.51, 0.8772, 0.7982], ["Nd", 0.838, 0.5133, 0.6767], ["Nd", 0.9259, 0.568, 0.934], ["Hf", 0.4275, 0.023, 0.7456], ["O", 0.8992, 0.3262, 0.793], ["O", 0.5177, 0.6422, 0.9704], ["O", 0.9277, 0.1568, 0.7395], ["Nd", 0.5312, 0.1791, 0.9336], ["O", 0.1582, 0.4532, 0.7583], ["O", 0.9627, 0.9537, 0.8929], ["O", 0.3146, 0.6836, 0.6477], ["O", 0.3579, 0.6494, 0.7104], ["O", 0.8042, 0.1423, 0.6474], ["Hf", 0.0857, 0.3604, 0.9412], ["Nd", 0.8479, 0.0301, 0.9238], ["O", 0.962, 0.3054, 0.8523], ["O", 0.6752, 0.3434, 0.6469], ["Nd", 0.5154, 0.7986, 0.6756], ["O", 0.8956, 0.7569, 0.8157], ["O", 0.7598, 0.6552, 0.6993], ["Nd", 0.2365, 0.9237, 0.6671], ["O", 0.4791, 0.9777, 0.6481], ["O", 0.8727, 0.9311, 0.7081], ["O", 0.5827, 0.2499, 0.8845], ["O", 0.6552, 0.5323, 0.839], ["Hf", 0.8349, 0.8881, 0.7993], ["O", 0.3817, 0.7519, 0.8845], ["Hf", 0.7481, 0.9717, 0.7396], ["O", 0.3337, 0.136, 0.9584], ["O", 0.393, 0.9908, 0.7021], ["O", 0.2633, 0.4554, 0.8522], ["Hf", 0.8159, 0.1654, 0.82]]}, "structure_after_r2scan": {"lattice_angstrom": [[9.567, 5.524, 0.0], [-9.567, 5.524, 0.0], [0.0, 0.0, 46.182]], "sites_fractional": [["Ga", 0.0011, 0.5026, 0.608], ["Ga", 0.1626, 0.8302, 0.5976], ["Ga", 0.001, 0.005, 0.6089], ["Ga", 0.166, 0.3355, 0.6097], ["Ga", 0.3336, 0.6694, 0.6091], ["Ga", 0.3339, 0.1715, 0.6089], ["Ga", 0.4969, 0.5026, 0.6094], ["Ga", 0.6738, 0.8331, 0.6098], ["Ga", 0.5055, 0.999, 0.6086], ["Ga", 0.6686, 0.3358, 0.6088], ["Ga", 0.8326, 0.6646, 0.605], ["Ga", 0.8305, 0.1658, 0.6091], ["N", 0.1687, 0.6669, 0.5921], ["N", 0.3339, 0.0013, 0.5954], ["N", 0.1683, 0.1694, 0.5945], ["N", 0.3307, 0.5022, 0.5943], ["N", 0.5049, 0.8327, 0.5948], ["N", 0.4999, 0.3355, 0.5949], ["N", 0.6643, 0.6646, 0.5938], ["N", 0.8342, 0.0003, 0.594], ["N", 0.6647, 0.1675, 0.5939], ["N", 0.8346, 0.4991, 0.5928], ["N", 0.9994, 0.8378, 0.5924], ["N", 0.9992, 0.3338, 0.5948], ["Ga", 0.1671, 0.6636, 0.5501], ["Ga", 0.3366, 0.0034, 0.551], ["Ga", 0.1666, 0.1676, 0.5521], ["Ga", 0.3328, 0.4998, 0.5522], ["Ga", 0.5013, 0.8328, 0.5523], ["Ga", 0.5008, 0.3347, 0.5523], ["Ga", 0.6648, 0.6664, 0.5517], ["Ga", 0.8328, 1.0, 0.5521], ["Ga", 0.6674, 0.1675, 0.552], ["Ga", 0.8333, 0.4989, 0.5512], ["Ga", 0.9974, 0.8345, 0.55], ["Ga", 0.9999, 0.3327, 0.5524], ["N", 0.0, 0.5, 0.5374], ["N", 0.1667, 0.8333, 0.5374], ["N", 0.0, 0.0, 0.5374], ["N", 0.1667, 0.3333, 0.5374], ["N", 0.3333, 0.6667, 0.5374], ["N", 0.3333, 0.1667, 0.5374], ["N", 0.5, 0.5, 0.5374], ["N", 0.6667, 0.8333, 0.5374], ["N", 0.5, 0.0, 0.5374], ["N", 0.6667, 0.3333, 0.5374], ["N", 0.8333, 0.6667, 0.5374], ["N", 0.8333, 0.1667, 0.5374], ["Ga", 0.0, 0.5, 0.4951], ["Ga", 0.1667, 0.8333, 0.4951], ["Ga", 0.0, 0.0, 0.4951], ["Ga", 0.1667, 0.3333, 0.4951], ["Ga", 0.3333, 0.6667, 0.4951], ["Ga", 0.3333, 0.1667, 0.4951], ["Ga", 0.5, 0.5, 0.4951], ["Ga", 0.6667, 0.8333, 0.4951], ["Ga", 0.5, 0.0, 0.4951], ["Ga", 0.6667, 0.3333, 0.4951], ["Ga", 0.8333, 0.6667, 0.4951], ["Ga", 0.8333, 0.1667, 0.4951], ["N", 0.1667, 0.6667, 0.4812], ["N", 0.3333, 1.0, 0.4812], ["N", 0.1667, 0.1667, 0.4812], ["N", 0.3333, 0.5, 0.4812], ["N", 0.5, 0.8333, 0.4812], ["N", 0.5, 0.3333, 0.4812], ["N", 0.6667, 0.6667, 0.4812], ["N", 0.8333, 1.0, 0.4812], ["N", 0.6667, 0.1667, 0.4812], ["N", 0.8333, 0.5, 0.4812], ["N", 0.0, 0.8333, 0.4812], ["N", 1.0, 0.3333, 0.4812], ["Ga", 0.1667, 0.6667, 0.4388], ["Ga", 0.3333, 1.0, 0.4388], ["Ga", 0.1667, 0.1667, 0.4388], ["Ga", 0.3333, 0.5, 0.4388], ["Ga", 0.5, 0.8333, 0.4388], ["Ga", 0.5, 0.3333, 0.4388], ["Ga", 0.6667, 0.6667, 0.4388], ["Ga", 0.8333, 1.0, 0.4388], ["Ga", 0.6667, 0.1667, 0.4388], ["Ga", 0.8333, 0.5, 0.4388], ["Ga", 0.0, 0.8333, 0.4388], ["Ga", 1.0, 0.3333, 0.4388], ["N", 0.0, 0.5, 0.425], ["N", 0.1667, 0.8333, 0.425], ["N", 0.0, 0.0, 0.425], ["N", 0.1667, 0.3333, 0.425], ["N", 0.3333, 0.6667, 0.425], ["N", 0.3333, 0.1667, 0.425], ["N", 0.5, 0.5, 0.425], ["N", 0.6667, 0.8333, 0.425], ["N", 0.5, 0.0, 0.425], ["N", 0.6667, 0.3333, 0.425], ["N", 0.8333, 0.6667, 0.425], ["N", 0.8333, 0.1667, 0.425], ["Ga", 0.0, 0.5, 0.3826], ["Ga", 0.1667, 0.8333, 0.3826], ["Ga", 0.0, 0.0, 0.3826], ["Ga", 0.1667, 0.3333, 0.3826], ["Ga", 0.3333, 0.6667, 0.3826], ["Ga", 0.3333, 0.1667, 0.3826], ["Ga", 0.5, 0.5, 0.3826], ["Ga", 0.6667, 0.8333, 0.3826], ["Ga", 0.5, 0.0, 0.3826], ["Ga", 0.6667, 0.3333, 0.3826], ["Ga", 0.8333, 0.6667, 0.3826], ["Ga", 0.8333, 0.1667, 0.3826], ["N", 0.1667, 0.6667, 0.3687], ["N", 0.3333, 1.0, 0.3687], ["N", 0.1667, 0.1667, 0.3687], ["N", 0.3333, 0.5, 0.3687], ["N", 0.5, 0.8333, 0.3687], ["N", 0.5, 0.3333, 0.3687], ["N", 0.6667, 0.6667, 0.3687], ["N", 0.8333, 1.0, 0.3687], ["N", 0.6667, 0.1667, 0.3687], ["N", 0.8333, 0.5, 0.3687], ["N", 0.0, 0.8333, 0.3687], ["N", 1.0, 0.3333, 0.3687], ["H", 0.3333, 1.0, 0.3466], ["H", 0.1667, 0.1667, 0.3466], ["H", 0.3333, 0.5, 0.3466], ["H", 0.5, 0.8333, 0.3466], ["H", 0.6667, 0.6667, 0.3466], ["H", 0.6667, 0.1667, 0.3466], ["H", 0.8333, 0.5, 0.3466], ["H", 0.0, 0.8333, 0.3466], ["H", 1.0, 0.3333, 0.3466], ["Ga", 0.0031, 0.4955, 0.0014], ["Ga", 0.1665, 0.8314, 0.9977], ["Ga", 0.9949, 0.9965, 0.997], ["Ga", 0.1676, 0.3275, 0.0023], ["Ga", 0.3333, 0.6614, 0.0078], ["Ga", 0.3291, 0.1645, 0.9967], ["Ga", 0.498, 0.5106, 0.0004], ["Ga", 0.653, 0.8164, 0.0015], ["Ga", 0.5037, 0.0067, 0.9992], ["Ga", 0.6751, 0.3411, 0.9967], ["Ga", 0.8295, 0.6688, 0.9981], ["Ga", 0.8387, 0.1701, 0.9961], ["N", 0.1683, 0.6671, 0.0144], ["N", 0.3332, 0.9994, 0.0129], ["N", 0.1628, 0.1577, 0.0138], ["N", 0.3314, 0.4962, 0.0168], ["N", 0.4978, 0.8346, 0.0141], ["N", 0.5002, 0.3381, 0.0103], ["N", 0.67, 0.6644, 0.016], ["N", 0.8234, 0.9931, 0.0111], ["N", 0.6729, 0.1725, 0.0123], ["N", 0.8383, 0.5062, 0.0127], ["N", 0.9989, 0.8314, 0.0122], ["N", 0.0002, 0.3283, 0.0149], ["Ga", 0.1652, 0.6674, 0.0569], ["Ga", 0.3329, 0.0, 0.0551], ["Ga", 0.1664, 0.1642, 0.0557], ["Ga", 0.3331, 0.4978, 0.0582], ["Ga", 0.5014, 0.8359, 0.0571], ["Ga", 0.4999, 0.3332, 0.0544], ["Ga", 0.6681, 0.6663, 0.0573], ["Ga", 0.8329, 0.0003, 0.0547], ["Ga", 0.6689, 0.1685, 0.0549], ["Ga", 0.8331, 0.5011, 0.0553], ["Ga", 0.9995, 0.8331, 0.0549], ["Ga", 0.9993, 0.3318, 0.0564], ["N", 0.0, 0.5, 0.0701], ["N", 0.1667, 0.8333, 0.0701], ["N", 0.0, 0.0, 0.0701], ["N", 0.1667, 0.3333, 0.0701], ["N", 0.3333, 0.6667, 0.0701], ["N", 0.3333, 0.1667, 0.0701], ["N", 0.5, 0.5, 0.0701], ["N", 0.6667, 0.8333, 0.0701], ["N", 0.5, 0.0, 0.0701], ["N", 0.6667, 0.3333, 0.0701], ["N", 0.8333, 0.6667, 0.0701], ["N", 0.8333, 0.1667, 0.0701], ["Ga", 0.0, 0.5, 0.1125], ["Ga", 0.1667, 0.8333, 0.1125], ["Ga", 0.0, 0.0, 0.1125], ["Ga", 0.1667, 0.3333, 0.1125], ["Ga", 0.3333, 0.6667, 0.1125], ["Ga", 0.3333, 0.1667, 0.1125], ["Ga", 0.5, 0.5, 0.1125], ["Ga", 0.6667, 0.8333, 0.1125], ["Ga", 0.5, 0.0, 0.1125], ["Ga", 0.6667, 0.3333, 0.1125], ["Ga", 0.8333, 0.6667, 0.1125], ["Ga", 0.8333, 0.1667, 0.1125], ["N", 0.1667, 0.6667, 0.1263], ["N", 0.3333, 1.0, 0.1263], ["N", 0.1667, 0.1667, 0.1263], ["N", 0.3333, 0.5, 0.1263], ["N", 0.5, 0.8333, 0.1263], ["N", 0.5, 0.3333, 0.1263], ["N", 0.6667, 0.6667, 0.1263], ["N", 0.8333, 1.0, 0.1263], ["N", 0.6667, 0.1667, 0.1263], ["N", 0.8333, 0.5, 0.1263], ["N", 0.0, 0.8333, 0.1263], ["N", 1.0, 0.3333, 0.1263], ["Ga", 0.1667, 0.6667, 0.1687], ["Ga", 0.3333, 1.0, 0.1687], ["Ga", 0.1667, 0.1667, 0.1687], ["Ga", 0.3333, 0.5, 0.1687], ["Ga", 0.5, 0.8333, 0.1687], ["Ga", 0.5, 0.3333, 0.1687], ["Ga", 0.6667, 0.6667, 0.1687], ["Ga", 0.8333, 1.0, 0.1687], ["Ga", 0.6667, 0.1667, 0.1687], ["Ga", 0.8333, 0.5, 0.1687], ["Ga", 0.0, 0.8333, 0.1687], ["Ga", 1.0, 0.3333, 0.1687], ["N", 0.0, 0.5, 0.1826], ["N", 0.1667, 0.8333, 0.1826], ["N", 0.0, 0.0, 0.1826], ["N", 0.1667, 0.3333, 0.1826], ["N", 0.3333, 0.6667, 0.1826], ["N", 0.3333, 0.1667, 0.1826], ["N", 0.5, 0.5, 0.1826], ["N", 0.6667, 0.8333, 0.1826], ["N", 0.5, 0.0, 0.1826], ["N", 0.6667, 0.3333, 0.1826], ["N", 0.8333, 0.6667, 0.1826], ["N", 0.8333, 0.1667, 0.1826], ["Ga", 0.0, 0.5, 0.2249], ["Ga", 0.1667, 0.8333, 0.2249], ["Ga", 0.0, 0.0, 0.2249], ["Ga", 0.1667, 0.3333, 0.2249], ["Ga", 0.3333, 0.6667, 0.2249], ["Ga", 0.3333, 0.1667, 0.2249], ["Ga", 0.5, 0.5, 0.2249], ["Ga", 0.6667, 0.8333, 0.2249], ["Ga", 0.5, 0.0, 0.2249], ["Ga", 0.6667, 0.3333, 0.2249], ["Ga", 0.8333, 0.6667, 0.2249], ["Ga", 0.8333, 0.1667, 0.2249], ["N", 0.1667, 0.6667, 0.2388], ["N", 0.3333, 1.0, 0.2388], ["N", 0.1667, 0.1667, 0.2388], ["N", 0.3333, 0.5, 0.2388], ["N", 0.5, 0.8333, 0.2388], ["N", 0.5, 0.3333, 0.2388], ["N", 0.6667, 0.6667, 0.2388], ["N", 0.8333, 1.0, 0.2388], ["N", 0.6667, 0.1667, 0.2388], ["N", 0.8333, 0.5, 0.2388], ["N", 0.0, 0.8333, 0.2388], ["N", 1.0, 0.3333, 0.2388], ["H", 0.3333, 1.0, 0.2609], ["H", 0.1667, 0.1667, 0.2609], ["H", 0.3333, 0.5, 0.2609], ["H", 0.5, 0.8333, 0.2609], ["H", 0.6667, 0.6667, 0.2609], ["H", 0.6667, 0.1667, 0.2609], ["H", 0.8333, 0.5, 0.2609], ["H", 0.0, 0.8333, 0.2609], ["H", 1.0, 0.3333, 0.2609], ["O", 0.4373, 0.0318, 0.7912], ["Nd", 0.8918, 0.7551, 0.8678], ["O", 0.6909, 0.818, 0.65], ["Nd", 0.1653, 0.5105, 0.6795], ["O", 0.3819, 0.1941, 0.7489], ["Hf", 0.3588, 0.335, 0.6737], ["O", 0.8026, 0.5075, 0.8871], ["O", 0.2262, 0.3361, 0.8021], ["O", 0.7822, 0.6628, 0.9569], ["O", 0.6058, 0.8233, 0.9228], ["O", 0.2126, 0.3118, 0.7038], ["O", 0.9996, 0.9998, 0.6486], ["Nd", 0.5708, 0.8599, 0.8674], ["O", 0.5674, 0.4375, 0.7826], ["O", 0.8578, 0.6801, 0.6434], ["O", 0.5255, 0.4444, 0.9199], ["Nd", 0.1381, 0.9704, 0.9286], ["Nd", 0.9633, 0.1553, 0.6824], ["O", 0.0417, 0.6345, 0.7826], ["O", 0.6382, 0.0401, 0.8316], ["O", 0.0278, 0.4896, 0.9628], ["Nd", 0.179, 0.2441, 0.7556], ["O", 0.7904, 0.5027, 0.7492], ["O", 0.5506, 0.9294, 0.7536], ["O", 0.0597, 0.6005, 0.7182], ["Nd", 0.3694, 0.7959, 0.9349], ["O", 0.6751, 0.6739, 0.89], ["O", 0.123, 0.3031, 0.8993], ["Hf", 0.2394, 0.8341, 0.8708], ["O", 0.119, 0.6338, 0.8524], ["O", 0.0776, 0.0002, 0.7769], ["O", 0.7366, 0.3098, 0.8346], ["O", 0.3298, 0.1655, 0.6504], ["O", 0.3902, 0.8868, 0.8393], ["Hf", 0.2314, 0.6728, 0.7449], ["O", 0.9771, 0.9799, 0.9578], ["O", 0.2107, 0.3441, 0.9645], ["O", 0.9025, 0.3349, 0.6931], ["Nd", 0.9547, 0.7596, 0.7348], ["O", 0.2375, 0.8658, 0.7487], ["Hf", 0.8616, 0.8206, 0.672], ["Nd", 0.8001, 0.5126, 0.802], ["O", 0.6986, 0.0099, 0.7019], ["O", 0.7055, 0.3584, 0.9576], ["O", 0.0642, 0.7643, 0.899], ["O", 0.0292, 0.5429, 0.6464], ["Nd", 0.6509, 0.1713, 0.6797], ["O", 0.5644, 0.7603, 0.8225], ["Nd", 0.4821, 0.1393, 0.8385], ["Nd", 0.1807, 0.8595, 0.7995], ["Nd", 0.1359, 0.4989, 0.8085], ["O", 0.7951, 0.8245, 0.7604], ["O", 0.3254, 0.723, 0.7875], ["Nd", 0.466, 0.5073, 0.8178], ["O", 0.154, 0.8007, 0.9581], ["O", 0.9456, 0.0728, 0.8285], ["O", 0.9742, 0.426, 0.9043], ["Hf", 0.6167, 0.6416, 0.9332], ["O", 0.1683, 0.3312, 0.6498], ["O", 0.8952, 0.1956, 0.9572], ["O", 0.7452, 0.1174, 0.8889], ["O", 0.4655, 0.4943, 0.6487], ["Hf", 0.5964, 0.4479, 0.8787], ["O", 0.6343, 0.225, 0.7349], ["O", 0.2343, 0.558, 0.9246], ["O", 0.513, 0.3783, 0.7018], ["O", 0.3491, 0.9646, 0.9054], ["Nd", 0.1553, 0.2261, 0.8539], ["O", 0.7668, 0.0172, 0.787], ["Hf", 0.1745, 0.5191, 0.8818], ["O", 0.42, 0.3222, 0.8525], ["O", 0.5167, 0.0031, 0.9599], ["Hf", 0.5775, 0.3704, 0.7415], ["Hf", 0.8108, 0.3167, 0.8763], ["O", 0.0515, 0.8294, 0.6882], ["Nd", 0.9161, 0.3794, 0.7425], ["O", 0.211, 0.9755, 0.8474], ["Hf", 0.5204, 0.8918, 0.7982], ["Nd", 0.8548, 0.5234, 0.676], ["Nd", 0.9235, 0.5732, 0.9333], ["Hf", 0.4375, 0.042, 0.7455], ["O", 0.9046, 0.3353, 0.7918], ["O", 0.5171, 0.6503, 0.971], ["O", 0.9409, 0.1668, 0.7403], ["Nd", 0.5224, 0.1872, 0.9327], ["O", 0.1571, 0.4682, 0.7561], ["O", 0.9696, 0.9659, 0.8937], ["O", 0.3224, 0.6879, 0.6484], ["O", 0.3433, 0.6754, 0.711], ["O", 0.8092, 0.1461, 0.6477], ["Hf", 0.0851, 0.3649, 0.9388], ["Nd", 0.8353, 0.0207, 0.9228], ["O", 0.9777, 0.3222, 0.8495], ["O", 0.6834, 0.3478, 0.6481], ["Nd", 0.515, 0.8182, 0.6779], ["O", 0.9228, 0.7744, 0.8162], ["O", 0.7842, 0.6604, 0.7007], ["Nd", 0.2605, 0.9395, 0.6679], ["O", 0.4918, 0.986, 0.6483], ["O", 0.8893, 0.9413, 0.7083], ["O", 0.5932, 0.2577, 0.8845], ["O", 0.6761, 0.5523, 0.8401], ["Hf", 0.8984, 0.9235, 0.7969], ["O", 0.3483, 0.7325, 0.8857], ["Hf", 0.7677, 0.9789, 0.7404], ["O", 0.3249, 0.1377, 0.9575], ["O", 0.419, 0.0022, 0.7018], ["O", 0.2752, 0.4812, 0.8509], ["Hf", 0.835, 0.1771, 0.8191]]}, "definitions": "The barrier for holes is the channel's valence edge less the insulator's, and that for electrons is the insulator's conduction edge less the channel's. By our own rule, the glass's valence edge passes over one filled level for every 20 anions, which in oxides usually puts it 0.2 to 0.7 eV under the highest, and with nitrogen can put it further. Its conduction edge passes over up to as many empty levels that are spread over fewer than ten atoms.", "run_times": ["r²SCAN and HSE06 on the channel's crystal in our DFT code (4 atoms): 11 s on 16 vCPUs (Intel Xeon).", "melt, quench and vibrations of the glass with PET-MAD, 6 runs (100 atoms): 715 to 1,890 s each on 4 vCPUs (AMD EPYC, Intel Xeon).", "r²SCAN relaxation of the glass in our DFT code, 6 runs (100 atoms): 227 to 576 s each on 16 vCPUs (AMD EPYC, Intel Xeon).", "levels of the glass in our DFT code, once with HSE06 and twice with dielectric-dependent PBE0, 6 runs (100 atoms): 357 to 734 s each on 16 vCPUs (AMD EPYC, Intel Xeon).", "melt and quench of the insulator on the channel with PET-MAD, 10 runs (277 atoms): 622 to 1,623 s each on 16 vCPUs (AMD EPYC, Intel Xeon).", "r²SCAN relaxation of the stack in our DFT code, 10 runs (367 atoms): 626 to 1,255 s each on 16 vCPUs (AMD EPYC, Intel Xeon)."]}